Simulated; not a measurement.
{"formula": "MnFe2Pt5", "space_group": "Cmmm", "property": "magnetocrystalline anisotropy and orbital moments", "method": {"name": "r²SCAN with spin–orbit coupling, in the projected form, by second variation, summed by tetrahedra", "program": "dft", "known_error": "On 20 ferromagnetic metals in our tests, given their measured structures and orders, it had the measured easy direction for 16 and the anisotropy constant within a factor of two for 10, but another order can reverse its sign. r²SCAN has no unique form for spins that can tilt. On 60 random magnets with small cells, in the DFT code but with smearing, older PAW data and coarser k-meshes, the spin–orbit part in its multicollinear form, which we trust less, differed from the projected form's by a median of 21%, and had the other sign for 6. In the projected form, second variation came within 10% of self-consistent runs for 56 of the 58 of those that had both."}, "notes": ["In the calculated order, spins are opposed in all of the Fe–Mn pairs at 2.83 Å and in none of the Fe–Fe pairs at 3.75 Å. The real crystal's pattern can be another.", "With so heavy an element, second variation can be a third off a self-consistent result.", "The anisotropy is for 0 K, and includes the dipolar energy. We haven't tested the orbital moments against measurements.", "An element's sites are numbered as they come in the structure.", "The remaining notes are on the crystal's structure and ground state.", "r²SCAN puts the magnetic metals Cr, Fe and Co too low in energy beside many of their compounds, so one that has been made can seem unstable, most of all where that element is among its competing phases.", "r²SCAN can give a metal moments that are too large, or that the real one lacks, and can choose the wrong order."], "structure": {"cell": {"a": 7.558, "b": 7.825, "c": 3.922}, "sites": [["Mn", "2a", 0, 0, 0], ["Fe", "4j", 0, 0.2604, 0.5], ["Pt", "2b", 0.5, 0, 0], ["Pt", "4e", 0.25, 0.25, 0], ["Pt", "4h", 0.2361, 0, 0.5]], "relaxed_in": "r²SCAN", "starting_structure": "a calculated one from the Open Quantum Materials Database"}, "values": {"anisotropy_constant_MJ_per_m3": 4.56, "anisotropy_energy_meV_per_magnetic_atom": 1.1, "easy_axis": "b", "hard_axis": "a", "direction_is_clear_of_the_k_point_error": true, "orbital_moments_μB": {"spins along b": {"Mn": 0.036, "Fe": 0.048, "Pt1": 0.002, "Pt3": 0.018}, "spins along c": {"Mn": 0.039, "Fe": 0.041, "Pt1": 0.03, "Pt3": 0.017}}}, "ground_state": {"method": "r²SCAN", "program": "dft", "energy_above_hull_meV_per_atom": 14, "magnetic_order": "antiferromagnetic"}, "notes_on_the_results": {"notes": ["Spin–orbit coupling is added to the collinear state by second variation. In r²SCAN the spin moments within atomic spheres are Mn ±3.93, Fe ±3.52, Pt1 ±0.09 μB. The magnetic atoms are taken to be those of Mn and Fe.", "The easiest direction is b. Spins along c cost 1.10 meV per magnetic atom more, and along a, the hardest, 2.40. The barrier between the first two is K = 4.56 MJ/m³, to within about 0.23 from the k-points and how they are summed.", "In meV per magnetic atom, the energy along c less that along b is made of +1.01 from spin–orbit coupling in second variation with smearing, +0.11 from removing the smearing and −0.02 from the dipolar fields between the atoms (without a sample's shape). Half the change in each element's spin–orbit energy is Mn +0.09, Fe +0.04, Pt +0.77. That splits what two elements cause together equally between them, and would add up to the first part if second order were exact.", "Orbital moments are means over a site's atoms, projected on orthogonalised (Löwdin) atomic orbitals, in second variation, and positive where parallel to the atom's spin.", "The dipolar part is summed over the spin density of the run without spin–orbit coupling. It leaves out each atom's field on itself, taking an atom to be all the points that lie nearest to it.", "In its projected form, r²SCAN sees the spin density only along the direction that is being tested, so a tilt of the spins away from that direction has no exchange field.", "The finest k-mesh has 2,000 points. The directions' energies are summed on it by tetrahedra, which have no smearing but converge more slowly with the k-mesh. The density, the spin and orbital moments and the elements' shares have a Gaussian smearing of 0.1 eV. The PAW data and the cutoff, of 627 eV, are the defaults of the DFT code."]}, "run_times": {"this_property": ["r²SCAN single point (16 atoms, 250 k-points, spin-polarised): 44 s on 8 vCPUs (Intel Xeon).", "NumPy and SciPy, dipolar sum over the spin density: 8 s on 8 vCPUs (Intel Xeon).", "r²SCAN single point with force-theorem magnetic anisotropy, continued from the converged state (16 atoms, 250 k-points, 2,000-point k-mesh for the non-self-consistent bands, spin-polarised): 9.6 min on 8 vCPUs (Intel Xeon).", "Together these used 83 vCPU-minutes."]}}